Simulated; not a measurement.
{"formula": "Mn2PtAu6", "space_group": "C2/m", "property": "orbital make-up of the electronic states", "method": {"name": "r²SCAN, with Löwdin's projections of the states", "program": "our DFT code", "known_error": "In our tests on 61 crystals, our DFT code and VASP agreed within 0.05 eV on a centre and 1 point on a share nine times in ten, but another choice of orbitals often changes a share by 10 to 60% of itself, and typically moves a centre by 0.1 eV, or by 0.3 for an early metal's d and 0.7 for a metal's p."}, "notes": ["Our DFT code projects the states on free atoms' orbitals, made orthogonal by Löwdin's method, and our own script averages over energy, so counts and shares are approximate.", "A shell's centre is the mean energy of the middle 80% of its filled states, over all its element's atoms, and its marks are the means around their 10% and 90% points. Its count includes its share of the bonds, so a formally empty shell has one too.", "Energies are from the Fermi level, and states are counted down to −12 eV. A shell may have gaps between its marks, so its centre is a mean and needn't be a level. Weight in a distant band can pull a mark far out, and the centre too.", "Densities of states are of both spins, and are converged to about 5%, except beside narrow peaks and in dips. Those at the Fermi level are averaged over about 0.1 eV, so beside a steep edge they take in its tail.", "These states are calculated without spin–orbit coupling, which would split Au 5d and Pt 5d.", "The remaining notes are on the crystal's structure and ground state.", "r²SCAN can give a metal moments that are too large, or that the real one lacks, and can choose the wrong order."], "caution": "Some of these results are doubtful; see the notes after them.", "structure": {"cell": {"a": 12.454, "b": 3.899, "c": 6.527, "beta": 108.11}, "sites": [["Mn", "4i", 0.445, 0, 0.6808], ["Pt", "2a", 0, 0, 0], ["Au", "4i", 0.1039, 0, 0.6612], ["Au", "4i", 0.2179, 0, 0.3373], ["Au", "4i", 0.3349, 0, -0.0014]], "relaxed_in": "r²SCAN", "starting_structure": "a calculated one from the Alexandria database"}, "values": {"filled_shells": {"Mn 3d": {"electrons_per_atom": 5.5, "centre_eV": -3.45, "lower_mark_eV": -5.5, "upper_mark_eV": -1.8}, "Pt 5d": {"electrons_per_atom": 9.2, "centre_eV": -3.06, "lower_mark_eV": -5.8, "upper_mark_eV": -1.4}, "Au 5d": {"electrons_per_atom": 9.7, "centre_eV": -4.67, "lower_mark_eV": -6.5, "upper_mark_eV": -2.5}}, "states_at_the_fermi_level_per_eV_per_atom": 0.29, "mean_states_per_eV_per_atom_in_ranges_from_the_fermi_level": {"−1.5 to 0 eV": 0.37, "−0.3 to 0 eV": 0.27, "0 to 0.3 eV": 0.33, "0 to 1.5 eV": 0.35}, "shares_at_the_fermi_level_percent": {"Mn 3d": 18, "Au 5d": 17, "Pt 5d": 10, "the rest": 56}, "states_at_the_fermi_level_per_eV_per_atom_of_its_element": {"Mn 3d": 0.23, "Pt 5d": 0.27, "Au 5d": 0.073}}, "ground_state": {"method": "r²SCAN", "program": "our DFT code", "energy_above_hull_meV_per_atom": 38, "magnetic_order": "antiferromagnetic"}, "notes_on_the_results": {"notes": ["Within 1.5 eV of the Fermi level the density of states, per eV and atom and averaged over about 0.1 eV, is highest (0.59) at the upper end of that range. Within 1.5 eV of the Fermi level it is lowest (0.26) at −0.10 eV.", "The rest of the states lies in shells that aren't named, such as most elements' outer s, or in no orbital, as between the atoms. At the Fermi level it is so large that the named shells are a poor description. Most metals' empty p shells aren't projected on, so their neighbours' counts and shares take in part of that weight."]}, "run_times": {"this_property": ["Our DFT code, r²SCAN single point with density of states (18 atoms, 162 k-points, 1,122-point k-mesh for the density of states, spin-polarised): 2.3 min on 16 vCPUs (AMD EPYC)."]}}